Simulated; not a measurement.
{"formula": "Li8Ta2O9", "space_group": "P-1", "property": "electric field gradients and quadrupole couplings", "method": {"name": "r²SCAN", "program": "dft", "known_error": "In our tests on 74 crystals, 83 quadrupole couplings of various elements lay typically 10% from the measured ones, and within 25% four times in five, though small ones can be far off."}, "notes": ["The gradients are for atoms at rest. Vzz is the tensor's principal value of largest size. A coupling is the size of eQVzz/h, for the isotope's tabulated quadrupole moment Q (Stone, IAEA, INDC(NDS)-0833, 2021). A site's number counts its element's sites in the structure's order.", "Spin–orbit coupling is left out, which can move the gradients at and beside Ta. In our tests it moved some heavy elements' by next to nothing, and Bi's in Bi₂Se₃ by over half.", "The remaining notes are on the crystal's structure and ground state.", "In a wide-gap oxide of Ti, V, Nb, Ta, Mo or W, the gap in r²SCAN is typically 0 to 15% below the measured edge of absorption, by our tests."], "caution": "Some of these results are doubtful; see the notes after them.", "values": {"sites": {"Li1": {"Vzz_1e21_V_per_m2": -0.21, "asymmetry": 0.51, "Vzz_axis": "towards a neighbouring O", "isotope": "7Li", "quadrupole_coupling_size_MHz": 0.201, "highest_NQR_line_MHz": 0.105}, "Li2": {"Vzz_1e21_V_per_m2": -0.169, "asymmetry": 0.54, "Vzz_axis": "towards a neighbouring O", "isotope": "7Li", "quadrupole_coupling_size_MHz": 0.164, "highest_NQR_line_MHz": 0.086}, "Li3": {"Vzz_1e21_V_per_m2": -0.116, "asymmetry": 0.83, "Vzz_axis": "towards a neighbouring O", "isotope": "7Li", "quadrupole_coupling_size_MHz": 0.113, "highest_NQR_line_MHz": 0.062}, "Li4": {"Vzz_1e21_V_per_m2": 0.08, "asymmetry": 0.68, "Vzz_axis": "at 28° to its shortest bond (to O)", "isotope": "7Li", "quadrupole_coupling_size_MHz": 0.078, "highest_NQR_line_MHz": 0.042}, "Li5": {"Vzz_1e21_V_per_m2": 0.122, "asymmetry": 0.96, "Vzz_axis": "towards a neighbouring O", "isotope": "7Li", "quadrupole_coupling_size_MHz": 0.118, "highest_NQR_line_MHz": 0.067}, "Li6": {"Vzz_1e21_V_per_m2": 0.07, "asymmetry": 0.94, "Vzz_axis": "towards a neighbouring O", "isotope": "7Li", "quadrupole_coupling_size_MHz": 0.067, "highest_NQR_line_MHz": 0.038}, "Li7": {"Vzz_1e21_V_per_m2": -0.081, "asymmetry": 0.31, "Vzz_axis": "towards a neighbouring O", "isotope": "7Li", "quadrupole_coupling_size_MHz": 0.078, "highest_NQR_line_MHz": 0.04}, "Li8": {"Vzz_1e21_V_per_m2": -0.086, "asymmetry": 0.38, "Vzz_axis": "at 65° to its shortest bond (to O)", "isotope": "7Li", "quadrupole_coupling_size_MHz": 0.083, "highest_NQR_line_MHz": 0.043}, "Li9": {"Vzz_1e21_V_per_m2": 0.063, "asymmetry": 0.83, "Vzz_axis": "towards a neighbouring O", "isotope": "7Li", "quadrupole_coupling_size_MHz": 0.061, "highest_NQR_line_MHz": 0.034}, "Li10": {"Vzz_1e21_V_per_m2": 0.106, "asymmetry": 0.76, "Vzz_axis": "towards a neighbouring O", "isotope": "7Li", "quadrupole_coupling_size_MHz": 0.102, "highest_NQR_line_MHz": 0.056}, "Li11": {"Vzz_1e21_V_per_m2": -0.09, "asymmetry": 0.31, "Vzz_axis": "at 13° to its shortest bond (to O)", "isotope": "7Li", "quadrupole_coupling_size_MHz": 0.087, "highest_NQR_line_MHz": 0.044}, "Li12": {"Vzz_1e21_V_per_m2": -0.065, "asymmetry": 0.29, "Vzz_axis": "at 80° to its shortest bond (to O)", "isotope": "7Li", "quadrupole_coupling_size_MHz": 0.063, "highest_NQR_line_MHz": 0.032}, "Li13": {"Vzz_1e21_V_per_m2": -0.119, "asymmetry": 0.55, "Vzz_axis": "at 83° to its shortest bond (to O)", "isotope": "7Li", "quadrupole_coupling_size_MHz": 0.115, "highest_NQR_line_MHz": 0.06}, "Li14": {"Vzz_1e21_V_per_m2": 0.084, "asymmetry": 0.88, "Vzz_axis": "at 36° to its shortest bond (to O)", "isotope": "7Li", "quadrupole_coupling_size_MHz": 0.081, "highest_NQR_line_MHz": 0.045}, "Li15": {"Vzz_1e21_V_per_m2": 0.121, "asymmetry": 0.53, "Vzz_axis": "at 16° to its shortest bond (to O)", "isotope": "7Li", "quadrupole_coupling_size_MHz": 0.117, "highest_NQR_line_MHz": 0.061}, "Li16": {"Vzz_1e21_V_per_m2": 0.064, "asymmetry": 0.79, "Vzz_axis": "towards a neighbouring O", "isotope": "7Li", "quadrupole_coupling_size_MHz": 0.062, "highest_NQR_line_MHz": 0.034}, "Ta1": {"Vzz_1e21_V_per_m2": 8.62, "asymmetry": 0.75, "isotope": "181Ta", "quadrupole_coupling_size_MHz": 660, "highest_NQR_line_MHz": 133}, "Ta2": {"Vzz_1e21_V_per_m2": -3.87, "asymmetry": 0.88, "isotope": "181Ta", "quadrupole_coupling_size_MHz": 297, "highest_NQR_line_MHz": 58.4}, "Ta3": {"Vzz_1e21_V_per_m2": 7.86, "asymmetry": 0.23, "isotope": "181Ta", "quadrupole_coupling_size_MHz": 602, "highest_NQR_line_MHz": 128}, "Ta4": {"Vzz_1e21_V_per_m2": -9.6, "asymmetry": 0.75, "isotope": "181Ta", "quadrupole_coupling_size_MHz": 736, "highest_NQR_line_MHz": 148}, "O1": {"Vzz_1e21_V_per_m2": 0.46, "asymmetry": 0.24, "isotope": "17O", "quadrupole_coupling_size_MHz": 0.284, "highest_NQR_line_MHz": 0.084}, "O2": {"Vzz_1e21_V_per_m2": -1.38, "asymmetry": 0.72, "isotope": "17O", "quadrupole_coupling_size_MHz": 0.852, "highest_NQR_line_MHz": 0.236}, "O3": {"Vzz_1e21_V_per_m2": -1.4, "asymmetry": 0.34, "isotope": "17O", "quadrupole_coupling_size_MHz": 0.866, "highest_NQR_line_MHz": 0.254}, "O4": {"Vzz_1e21_V_per_m2": 1.76, "asymmetry": 0.45, "isotope": "17O", "quadrupole_coupling_size_MHz": 1.09, "highest_NQR_line_MHz": 0.315}, "O5": {"Vzz_1e21_V_per_m2": 0.87, "asymmetry": 0.41, "isotope": "17O", "quadrupole_coupling_size_MHz": 0.536, "highest_NQR_line_MHz": 0.156}, "O6": {"Vzz_1e21_V_per_m2": 1.14, "asymmetry": 0.4, "isotope": "17O", "quadrupole_coupling_size_MHz": 0.703, "highest_NQR_line_MHz": 0.205}, "O7": {"Vzz_1e21_V_per_m2": 1.23, "asymmetry": 0.99, "isotope": "17O", "quadrupole_coupling_size_MHz": 0.761, "highest_NQR_line_MHz": 0.202}, "O8": {"Vzz_1e21_V_per_m2": 2.04, "asymmetry": 0.49, "isotope": "17O", "quadrupole_coupling_size_MHz": 1.27, "highest_NQR_line_MHz": 0.364}, "O9": {"Vzz_1e21_V_per_m2": 0.61, "asymmetry": 0.28, "isotope": "17O", "quadrupole_coupling_size_MHz": 0.376, "highest_NQR_line_MHz": 0.111}, "O10": {"Vzz_1e21_V_per_m2": 1.74, "asymmetry": 0.25, "isotope": "17O", "quadrupole_coupling_size_MHz": 1.08, "highest_NQR_line_MHz": 0.319}, "O11": {"Vzz_1e21_V_per_m2": 0.57, "asymmetry": 0.41, "isotope": "17O", "quadrupole_coupling_size_MHz": 0.355, "highest_NQR_line_MHz": 0.103}, "O12": {"Vzz_1e21_V_per_m2": 2.32, "asymmetry": 0.48, "isotope": "17O", "quadrupole_coupling_size_MHz": 1.43, "highest_NQR_line_MHz": 0.413}, "O13": {"Vzz_1e21_V_per_m2": 1.72, "asymmetry": 0.8, "isotope": "17O", "quadrupole_coupling_size_MHz": 1.07, "highest_NQR_line_MHz": 0.292}, "O14": {"Vzz_1e21_V_per_m2": 0.47, "asymmetry": 0.35, "isotope": "17O", "quadrupole_coupling_size_MHz": 0.294, "highest_NQR_line_MHz": 0.086}, "O15": {"Vzz_1e21_V_per_m2": -1.27, "asymmetry": 0.49, "isotope": "17O", "quadrupole_coupling_size_MHz": 0.785, "highest_NQR_line_MHz": 0.226}, "O16": {"Vzz_1e21_V_per_m2": 0.7, "asymmetry": 0.89, "isotope": "17O", "quadrupole_coupling_size_MHz": 0.436, "highest_NQR_line_MHz": 0.117}, "O17": {"Vzz_1e21_V_per_m2": -1.64, "asymmetry": 0.25, "isotope": "17O", "quadrupole_coupling_size_MHz": 1.02, "highest_NQR_line_MHz": 0.302}, "O18": {"Vzz_1e21_V_per_m2": 1.11, "asymmetry": 0.28, "isotope": "17O", "quadrupole_coupling_size_MHz": 0.685, "highest_NQR_line_MHz": 0.202}}}, "structure": {"cell": {"a": 5.846, "b": 8.753, "c": 15.172, "alpha": 87.21, "beta": 79.21, "gamma": 70.63}, "sites": [["Li", "2i", 0.0259, 0.1259, 0.0415], ["Li", "2i", 0.0695, 0.6217, 0.4637], ["Li", "2i", 0.0909, 0.878, 0.7354], ["Li", "2i", 0.0976, 0.4095, 0.1404], ["Li", "2i", 0.1726, 0.6242, 0.237], ["Li", "2i", 0.1753, 0.8704, 0.5369], ["Li", "2i", 0.2061, 0.3729, 0.9603], ["Li", "2i", 0.242, 0.9095, 0.3479], ["Li", "2i", 0.287, 0.6269, 0.0493], ["Li", "2i", 0.2897, 0.3757, 0.764], ["Li", "2i", 0.3292, 0.1295, 0.4459], ["Li", "2i", 0.3716, 0.8388, 0.1587], ["Li", "2i", 0.4188, 0.379, 0.5219], ["Li", "2i", 0.4405, 0.877, 0.9794], ["Li", "2i", 0.4481, 0.1237, 0.2623], ["Li", "2i", 0.4727, 0.6602, 0.6468], ["Ta", "2i", 0.0077, 0.375, 0.3487], ["Ta", "2i", 0.1403, 0.1231, 0.8558], ["Ta", "2i", 0.2427, 0.129, 0.6391], ["Ta", "2i", 0.391, 0.6254, 0.8543], ["O", "2i", 0.0223, 0.355, 0.857], ["O", "2i", 0.0361, 0.1384, 0.5549], ["O", "2i", 0.0408, 0.874, 0.2524], ["O", "2i", 0.1021, 0.3766, 0.6591], ["O", "2i", 0.1005, 0.6351, 0.9401], ["O", "2i", 0.1304, 0.1434, 0.3433], ["O", "2i", 0.1459, 0.8889, 0.0632], ["O", "2i", 0.194, 0.6238, 0.7496], ["O", "2i", 0.205, 0.3852, 0.4359], ["O", "2i", 0.2641, 0.8733, 0.8414], ["O", "2i", 0.277, 0.6128, 0.5605], ["O", "2i", 0.3088, 0.3724, 0.247], ["O", "2i", 0.3413, 0.1117, 0.9426], ["O", "2i", 0.3591, 0.8968, 0.6425], ["O", "2i", 0.4217, 0.1255, 0.7501], ["O", "2i", 0.4231, 0.3627, 0.0569], ["O", "2i", 0.4753, 0.8556, 0.441], ["O", "2i", 0.4886, 0.6056, 0.1559]], "relaxed_in": "r²SCAN", "starting_structure": "a guess, made by putting other elements into another crystal's structure, and relaxing or resizing it with learned potentials"}, "ground_state": {"method": "r²SCAN", "program": "dft", "energy_above_hull_meV_per_atom": 0, "magnetic_order": "none"}, "notes_on_the_results": {"notes": ["Where the asymmetry is near 1, Vzz's sign and axis say little."]}, "run_times": {"this_property": ["r²SCAN single point with electric field gradients (76 atoms, 72 k-points): 45 s on 16 vCPUs (AMD EPYC)."]}}